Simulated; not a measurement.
{"material": "amorphous H₄₀Si₃₇B₁₈C₅ at 2.195 g/cm³", "nominal_atomic_percent": {"B": 18.0, "C": 5.0, "H": 40.0, "Si": 37.0}, "how_its_cells_were_made": "Learned potentials (NEPs) cooled 6 melts of about 139 atoms (starting temperature 2100 to 2400 K) at 4.7 to 20 K/ps, at the stated density. Of several coolings of each, the amorphous one of lowest energy was annealed by the learned potential PET-MAD. The amorphous ones were 6 from NEP89. VASP, in r²SCAN+rVV10 without spin, then relaxed each glass's atoms at 0 K. Springs hindered gas molecules from forming while it was hot. The density is an input. So fast a quench leaves far more dangling bonds than a real film has, and the composition may really crystallise or unmix.", "caution": "Some of these results are doubtful; see the notes after them.", "remarks": ["Some of these results are doubtful; see the notes after them."], "cell": "Number 4 of 6. One cell's values scatter about the glass's.", "atoms_in_the_cell": {"B": 25, "C": 7, "H": 55, "Si": 51}, "structure": {"method": "A learned potential's quench, last relaxed in r²SCAN+rVV10 by our DFT code.", "cubic_cell_side_angstrom": 11.17, "positions_angstrom": {"B": [[4.25, 7.71, 5.74], [4.15, 9.76, 9.2], [6.96, 6.86, 7.2], [6.81, 5.23, 4.07], [4.01, 4.7, 0.06], [5.87, 9.97, 9.39], [4.76, 10.14, 0.79], [2.97, 4.96, 9.81], [4.95, 9.07, 10.59], [3.41, 9.89, 10.84], [3.83, 1.73, 6.15], [3.43, 5.28, 1.5], [4.76, 1.3, 10.27], [2.84, 6.07, 0.11], [3.79, 0.34, 0.36], [5.51, 0.5, 0.45], [6.2, 0.38, 10.03], [7.81, 7.34, 10.96], [6.23, 5.8, 2.54], [4.11, 5.32, 4.46], [6.25, 10.19, 11.08], [4.38, 5.97, 2.73], [8.58, 7.95, 4.01], [4.97, 0.18, 8.84], [7.86, 2.25, 5.42]], "C": [[3.91, 5.69, 8.76], [4.53, 2.79, 7.09], [5.33, 4.78, 3.59], [7.28, 5.32, 7.44], [5.45, 7.13, 2.47], [6.72, 6.34, 10.38], [4.31, 6.14, 5.81]], "H": [[4.99, 1.48, 5.32], [3.89, 2.95, 7.96], [8.65, 9.11, 1.54], [9.11, 0.78, 7.66], [9.05, 3.07, 8.19], [5.61, 9.91, 4.31], [6.91, 3.21, 9.41], [4.98, 7.91, 10.7], [5.13, 4.43, 11.03], [3.72, 9.01, 8.38], [2.83, 2.62, 0.45], [7.21, 0.9, 9.74], [4.78, 9.75, 1.9], [6.91, 6.08, 4.88], [6.29, 6.71, 9.46], [3.38, 8.22, 1.68], [6.62, 9.44, 8.62], [5.43, 7.62, 1.51], [1.86, 6.6, 4.68], [6.39, 5.27, 1.47], [6.94, 3.35, 0.23], [4.35, 8.25, 6.85], [5.92, 6.27, 11.11], [5.14, 0.56, 7.75], [4.62, 3.74, 6.56], [3.17, 4.55, 4.41], [6.14, 7.4, 7.91], [7.99, 5.19, 8.26], [4.3, 6.63, 9.13], [6.0, 1.14, 1.31], [3.3, 3.88, 10.39], [7.39, 8.15, 0.57], [3.56, 6.28, 3.67], [4.75, 2.48, 10.15], [2.42, 9.28, 11.1], [3.03, 0.78, 1.15], [1.96, 5.54, 10.41], [7.29, 9.9, 0.36], [3.0, 7.21, 11.04], [5.25, 8.04, 5.03], [8.2, 7.38, 4.98], [7.92, 7.83, 3.02], [4.77, 5.04, 8.57], [6.62, 9.95, 2.4], [5.61, 7.85, 3.27], [6.42, 4.69, 7.7], [5.51, 2.52, 7.47], [7.44, 4.23, 4.31], [6.71, 7.19, 6.07], [8.05, 1.68, 4.36], [5.24, 5.84, 6.31], [7.06, 5.33, 10.18], [6.98, 1.61, 8.0], [6.87, 2.91, 5.47], [7.72, 4.86, 6.55]], "Si": [[0.1, 1.67, 0.24], [5.31, 3.13, 2.77], [0.66, 5.78, 3.84], [1.87, 2.0, 3.22], [8.3, 5.05, 2.68], [1.63, 9.95, 7.23], [3.4, 10.94, 6.04], [3.26, 3.25, 1.72], [10.48, 5.08, 6.64], [9.63, 3.13, 5.61], [3.04, 11.16, 3.67], [0.53, 8.87, 2.09], [0.04, 0.2, 8.13], [9.49, 4.54, 10.8], [2.72, 9.06, 2.67], [1.43, 7.7, 7.72], [5.29, 9.53, 5.75], [1.46, 5.43, 1.69], [7.4, 9.94, 6.64], [2.56, 8.14, 4.73], [7.09, 11.07, 3.24], [0.07, 7.32, 9.56], [9.09, 6.37, 0.95], [0.14, 7.09, 0.7], [3.04, 5.99, 7.15], [8.59, 9.91, 4.55], [5.13, 1.1, 3.78], [11.08, 3.79, 1.14], [10.61, 11.07, 4.46], [7.81, 1.01, 6.95], [10.27, 4.02, 3.47], [9.07, 1.15, 10.67], [10.53, 7.44, 6.47], [10.77, 5.12, 8.99], [9.9, 10.34, 9.85], [0.09, 10.54, 0.6], [3.12, 0.34, 9.63], [8.56, 1.23, 1.77], [1.51, 3.86, 8.78], [9.06, 8.22, 9.65], [9.46, 10.17, 2.17], [0.6, 9.26, 5.26], [0.01, 1.44, 6.12], [1.53, 4.39, 6.51], [7.32, 3.2, 1.65], [8.52, 8.09, 7.43], [2.06, 2.44, 5.45], [8.37, 3.01, 9.52], [10.78, 1.6, 2.75], [10.49, 7.68, 3.85], [1.27, 1.66, 9.41]]}}, "density": {"method": "It's an input.", "g_per_cm3": 2.19}, "pressure": {"method": "The static pressure at that density, in r²SCAN+rVV10 by our DFT code.", "known_error": "It was within 1.5 GPa of VASP's in 19 films. It depends on the quench, and isn't a prediction of a deposited film's stress.", "gpa": 8.3}, "thermal_conductivity": {"method": "Calculated by the harmonic theory of Allen and Feldman, in r²SCAN+rVV10 without spin, by our plane-wave PAW DFT code. That relaxed the cell's atoms again at its volume, to 0.003 eV/Å, and found its force constants by perturbation theory, at 500 eV and the k-point (¼, ¼, ¼). They were interpolated to 4×4×4 wavevectors. The long-ranged forces of the Born charges are left out in this cell, where the filled and empty levels at that k-point, which may be a defect's, lie within 0.5 eV, and the levels there are smeared by 0.05 eV. A mode's diffusivity sums its couplings to the others by the heat flux, and we gave that sum's delta function a Gaussian's standard deviation of 1.4 meV, which is four spacings of the lower half of the modes. The modes have Bose–Einstein statistics, and the structure is frozen at every temperature. Anharmonicity, the long free paths of sound waves, any electrons' heat and a film's interfaces are left out.", "known_error": "It failed its check, and can read far too low. For 17 films of silicon nitride, silicon and carbon at room temperature, it gave a median 0.7 of the measured value, and 0.4 to 1.0 for eight in ten. It told them apart no better than one constant does. Hydrogenated silicon came out at a third of the measured value, and a bulk diamond-like carbon at under a tenth. Three carbon films read 0.8 to 1.5 at room temperature, and 0.4 to 0.9 at 100 K.", "at_300_k_w_per_m_k": 0.615, "along_x_y_and_z_at_300_k_w_per_m_k": [0.578, 0.645, 0.621], "by_temperature_w_per_m_k": {"100 K": 0.36, "150 K": 0.471, "200 K": 0.54, "250 K": 0.584, "300 K": 0.615, "400 K": 0.653, "500 K": 0.674, "600 K": 0.686}}, "notes_on_the_results": {"caution": ["Some or all of this glass's cells have partly unmixed, into domains about as wide as a cell. So the values can depend on the cell's size, and needn't be a uniform glass's."], "remarks": ["The cells together hold free molecules, which a real film might lose: 2 C2H6, 1 C3H8, 2 CH4."]}, "run_times": ["r²SCAN+rVV10 relaxation, perturbation theory and Allen–Feldman sums in our DFT code (138 atoms): 725 s on 16 vCPUs (AMD EPYC)."]}